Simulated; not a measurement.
{"formula": "K2U2ZrS6", "space_group": "C2/m", "property": "plasma frequency and Fermi velocity", "method": {"name": "r²SCAN+rVV10", "program": "The DFT code and BoltzTraP2 26.3.1", "known_error": "In our tests on 28 metals, its plasma frequencies missed the measured ones by 13% in the median and were mostly too high, most of all in the magnets Fe and FeSn, at 1.7 and 2.6 times the measured."}, "notes": ["BoltzTraP2 interpolated the bands from 7939 irreducible k-points. The sums over the Fermi surface are at 300 K, without spin–orbit coupling. The plasma frequency is Drude's, unscreened. All electrons are taken to have one mean free path λ, which isn't calculated. Correlations that make electrons heavier are left out.", "In reality an actinide's 5f bands are much changed by spin–orbit coupling and by correlation, which are left out, so these figures are only a rough guide wherever those bands reach the Fermi level.", "These are the figures of the magnetic order that is given, and can change much with that order.", "The remaining notes are on the crystal's structure and ground state.", "A partly filled 5f shell has several states in r²SCAN, and a calculation can end in one that is up to 0.1 eV per atom above the lowest, with another gap and another ranking of the magnetic orders.", "The ground state's moments on uranium are the spins alone, without the orbital moments that spin–orbit coupling brings. The real moments on uranium, and their order, may be quite different, or they may vanish.", "r²SCAN puts the filled 5f levels of uranium too high and the empty ones too low, which can close a gap, and then makes its magnetic order unreliable.", "r²SCAN+rVV10 can give a metal moments that are too large, or that the real one lacks, and can choose the wrong order."], "caution": "Some of these results are doubtful; see the notes after them.", "values": {"plasma_frequency_eV": 0.66, "rms_fermi_velocity_1e5_m_per_s": 2.1, "resistivity_times_mean_free_path_1e-16_ohm_m2": 279, "lowest_plasma_frequency_eV": 0.19, "highest_plasma_frequency_eV": 0.83, "resistivity_times_mean_free_path_along_best_axis_1e-16_ohm_m2": 180, "resistivity_times_mean_free_path_along_worst_axis_1e-16_ohm_m2": null, "spin_polarisation_of_current_percent": 100}, "structure": {"cell": {"a": 6.875, "b": 11.767, "c": 7.775, "beta": 107.18}, "sites": [["K", "4g", 0, 0.1696, 0], ["U", "4h", 0, 0.3343, 0.5], ["Zr", "2c", 0, 0, 0.5], ["S", "4i", 0.2448, 0, 0.2993], ["S", "8j", 0.2256, 0.1583, 0.7006]], "relaxed_in": "r²SCAN+rVV10", "starting_structure": "a calculated one from the Alexandria database"}, "ground_state": {"method": "r²SCAN+rVV10", "program": "dft", "energy_above_hull_meV_per_atom": 31, "magnetic_order": "ferromagnetic", "kind_of_order_is_decided_in_this_method": false}, "notes_on_the_results": {"notes": ["The plasma frequency is 0.83 eV along b, 0.76 along a and 0.19 normal to the ab plane, with a root mean square of 0.66.", "The resistivity times λ is 180 × 10⁻¹⁶ Ω m² along b, 206 along a and 2900 normal to the ab plane, with a harmonic mean of 279. A product of over 999 isn't given as a value, since it is only rough, and the k-mesh's noise can make it far too low.", "The mean plasma frequency is 0.66 eV for the majority spin and 0.00 eV for the minority spin, which add in squares. In these sums the two spins have 0.10 and 0.00 states per eV and atom. With one relaxation time, the current's spin polarisation is 100%, in favour of the majority spin.", "A plasma frequency under 0.2 eV may be mostly the k-mesh's noise.", "In this method it has few carriers, whose number rests on a slight overlap of the bands, so these figures are only rough.", "The remaining notes are on the crystal's structure and ground state.", "The magnetic order is undecided, since an order that lay near or below parallel spins in rougher runs has no final run on this structure.", "The ground state's bands, in r²SCAN+rVV10, touch or overlap only slightly, and that functional can close a real gap."]}, "run_times": {"this_property": ["r²SCAN+rVV10 single point with band energies, 22 runs (11 atoms, 336 k-points, spin-polarised): from 49 s (bands at 320 k-points) to 3.5 min (bands at 793 k-points) on 16 vCPUs, summing to 45 min.", "BoltzTraP2, band interpolation and Boltzmann transport, 4 runs (11 atoms): from 4 s (8 bands, 141 irreducible k-points) to 35 s (9 bands, 2,851 irreducible k-points) on 4 vCPUs (AMD EPYC), summing to 50 s.", "BoltzTraP2, band interpolation and Boltzmann transport (11 atoms, 9 bands, 7,939 irreducible k-points): 2.2 min on 32 vCPUs (AMD EPYC).", "Together these used 13 vCPU-hours."]}}